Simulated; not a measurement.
{"title": "A matched pair for the selective deposition of Ru: Ru(EtCp)₂, with SiMe₃Cl as the inhibitor, on Ru(0001) and on SiOCH", "precursor": "Ru(EtCp)₂ [bis(ethylcyclopentadienyl)ruthenium]", "inhibitor": "SiMe₃Cl [chlorotrimethylsilane]", "co-reactant": "H₂ [hydrogen]", "series": ["Selective deposition: Ru(EtCp)₂ [bis(ethylcyclopentadienyl)ruthenium], after each inhibitor, on two surfaces. The first is bare Ru(0001), and the second is methylated amorphous SiO₂ (a model of SiOCH), with 2.8 Si–CH₃ and 1.4 OH per nm²"], "method": "Plane-wave PAW DFT, on periodic slabs. Learned potentials quenched any glass and proposed the poses and paths, and r²SCAN+rVV10 refined the lowest, so it gives the structures, bond lengths and charges. The other functionals' energies are single points on those structures, with hybrids only where the slab has a gap. A lower pose or path may exist, and only a few sorts of first reaction were searched. On a layer those were up to three sorts at what is left of the surface, and one attack on the inhibitor.", "known_errors": "Such calculations failed our test of whether they predict a measured selectivity. A kinetic rule, which we fixed beforehand, turned their energies into a call of growth on one surface, on the other, or with no selectivity. It was right for 22 of 50 published cases (44%), where always saying “no selectivity” is right for 25. Of the 25 selective cases it got 6 and had 3 backwards, and it called 9 of the other 25 selective. Where all the functionals agreed it was right for 19 of 38. On 24 further cases it got 11, as does that same guess. This tests the slabs, the energies and that rule together, and says nothing of any one energy's accuracy. The simpler comparisons of rates that are given here weren't tested themselves, and neither they nor the methods' agreement should be read as a forecast of whether or where a film grows. Each surface is one small, ideal patch, which is taken to stay as it is. A rate is that of the most reactive site that was found, however scarce, so a face with few such sites can seem as reactive as one with many. Steps, grain boundaries, dirt, later reactions, the precursor's decomposition in the gas and the growth of nuclei are left out, so a ratio of first steps' rates isn't a film's selectivity. This method's transition states missed our check against measurements: r²SCAN+rVV10 put 18 of 19, mostly of small molecules on silicon and metals, lower against the gas than experiments do, and was off by 0.38 eV on average (76% of their mean size, or 3.7 decades in a rate at 250 °C), and rev-vdW-DF2 by 0.30 eV (59%). A second check judged r²SCAN+rVV10's mean errors by pass marks that we fixed beforehand. Its measurements are mostly of small molecules, and its desorptions mostly of weakly bound ones, near 200 K. The 55 free-energy barriers to desorption from metals were 22% off, mostly too high, which passes, but is no better than guessing one value for all (rev-vdW-DF2 was 30% off, mostly too low, and misses). Without Au and Ag r²SCAN+rVV10's error is 32%, which would miss. The 31 on bare oxides and graphite were 18% off, which passes (rev-vdW-DF2 was 29% off, and misses). The 20 prefactors of desorption were 1.5 decades off, mostly too high, which only just passes, but is no better than guessing one value for all. The 16 free-energy barriers to a first reaction on metals were 26% off, mostly too low, which misses (rev-vdW-DF2 was 26% off, mostly too low, and misses). The 14 free-energy barriers to a layer's decomposition on metals were 51% off, mostly too high, which misses, and is no better than guessing one value for all (rev-vdW-DF2 was 50% off, and misses). The worst was four times too high, in a perfect layer that left its fragments no free site, and 3 more layers gave no value. The 10 chances that a precursor reacts at a collision were 4.2 decades off, too high in 8, which misses, and is no better than guessing one value for all (rev-vdW-DF2 was 4.0 decades off, too high in 8, and misses). About half of those references are our estimates from the dose that saturates a face, whereas the calculation is for its best site. The 12 chances that H₂ or CH₄ reacts at a collision with a metal were 1.6 decades off, too high in 12, which passes (rev-vdW-DF2 was 1.0 decades off, too high in 10, and passes). The 43 full layers' densities were 27% off, which misses. On metals the outcome was right for 42 of 43 molecules that react on heating, and 18 of 27 that leave whole, which misses. Another 5 of its slowest cases hadn't ended. No rate was checked for a precursor of Mo, Ru or Hf, on a native oxide, or for any precursor on a layer. The SiOCH slab may not be in its lowest form. ", "definitions": "Energies are electronic ones, in eV, with no zero-point term. A binding energy, a top and a reaction energy count from the surface and the molecule apart, and are negative where they lie lower. A reaction's top is its highest saddle, or what stands in for one, and its products may lie higher still. Its barrier is that top above the whole molecule's bound state, as it's given. No barrier was searched between that state and the gas or a path's start, so the desorption barrier is taken as the binding's size. A reaction's values are those of the site where its path was followed, and its product may lie lower at another. A table of the fastest reaction's rates takes each method's own fastest at each temperature. But on a layer each reaction's way in from the gas was followed too, and gives the top where it's the harder step. A layer's loss counts from the intact layer, with any co-reactant apart. It's that of one of the better-held molecules, so a weaker one may go sooner, and the last ones later. A method that has no value for it is given r²SCAN+rVV10's in the fates. Those and the uptakes are a freshly dosed layer's, before any co-reactant. A star marks what is bound to the surface, and ·H a molecule or ligand that has taken up a hydrogen.", "rates": {"about": "Rates are by transition-state theory, from each named method's energies on r²SCAN+rVV10's structures, with a value for each temperature. The spread is the range of the methods' logarithms. rev-vdW-DF2 and optB88-vdW are close kin, so their agreement shows little. Gases are ideal, with their translation, rigid rotation, symmetry number and spin. Calculated vibrations are r²SCAN+rVV10's harmonic ones, of the whole molecule and of the surface's light atoms that it engages. A small imaginary one counts as real, and any under 50 cm⁻¹ is raised to that. Estimated vibrations come from a rule of ours, which turns a gas's rigid motions into soft vibrations and is fitted to calculated ones, so their prefactors are only typical ones. On 919 calculated states, most of them outside that fit, it misses the free energy's thermal part by 12% on average (about 13-fold in a rate at 280 °C), and by far more with bulky ligands, so it's shifted to match a like calculated state where there is one. For a bulky precursor that is bonded or reacting on an insulator's layer, that shift instead comes from fits of ours to how tightly its structure is held, made on about 4,000 calculated states. With each face left out in turn, they miss those states' thermal part by 5% on average (about threefold in a rate at 250 °C). They're less sure in the most crowded states, and at a top that is no saddle. On a conductor's layer the same fits are used, and are less sure, since they were made on insulators. They're corrected there by half of their mean miss on the clean face, for that precursor or else for others. Every site is taken to cover 0.2 nm², to match the calculated one, to ignore its neighbours and to trap each molecule that strikes it while it's empty. Desorption follows from that by detailed balance. “At once” marks a constant over kT/h, about 10¹³ s⁻¹, where this theory fails and no spread is given. A reaction's rate is how fast an unreacted site is converted for good, if that were its only reaction. A product can fall back until its by-product leaves, or until a further step uses it up, which is assumed to take a second. Only the time that a site spends unreacted is counted, so a rate can exceed that step's. A layer's group that leaves as a molecule counts as lost only once it's in the gas. An H atom that splits off an arriving molecule on a metal is assumed not to return. The rate includes the wait for a molecule, so it can't exceed the collisions, and methods that all reach that limit may still differ on the barrier. Tunnelling, other conformers and a weakly bound molecule's free gliding are left out, so the spread isn't the whole error. These are single steps on an ideal face, and not rates of growth.", "celsius": [150, 250, 350], "pressures_Pa": {"precursor": 10, "inhibitor": 100, "co-reactant": 100}}, "surfaces": {"Ru(0001)": {"is": "bare Ru(0001)", "work_function_eV": {"r²SCAN+rVV10": 5.15}}, "SiOCH": {"is": "methylated amorphous SiO₂ (a model of SiOCH), with 2.8 Si–CH₃ and 1.4 OH per nm²", "note": "This is one patch of 1.5 nm² of one glass, whose sites differ from each other and from other patches'. It has strained small rings, and hollows about 5 Å deep. Its methyls are all on top, where a real low-k film also has them inside, and often pores.", "slab's_band_edges_from_the_vacuum_eV": {"r²SCAN+rVV10": {"highest_filled": -7.73, "lowest_empty": -1.43}, "HSE06-D3(BJ)": {"highest_filled": -8.57, "lowest_empty": -1.24}}}}, "precursor_on_the_clean_surfaces": {"Ru(0001)": {"cell": "1.01 nm², 64 atoms before the gas, 3×3 k-points and 510 eV", "doubts": ["Some of these results are doubtful; see the notes after them."], "whole_molecule": {"held_by": "3 bonds between its Ru and the face's Ru and 5 bonds between its C and the face's Ru", "shortest_distances_Å": {"its Ru to the face's Ru": 2.56, "its C to the face's Ru": 2.14}, "its_most_stretched_bond": "Ru–C, by 114%", "bader_charge_of_the_bound_molecule_e": -0.38, "binding_energy_eV": {"r²SCAN+rVV10": -3.15, "rev-vdW-DF2": -2.7, "optB88-vdW": -2.62, "spread": "0.53 eV (17%)"}, "vibrations": "calculated", "desorption": {"log10_prefactor_per_second_at_250_C": 18.1, "log10_rate_constant_per_second": {"r²SCAN+rVV10": [-20.3, -13.0, -8.0], "rev-vdW-DF2": [-15.0, -8.6, -4.3], "optB88-vdW": [-14.0, -7.9, -3.7], "spread": [6.3, 5.1, 4.3]}}}, "fastest_reaction_by_r²SCAN+rVV10_at_250_C": {"equation": "Ru(EtCp)₂ → C₁₄H₁₇Ru* + H*, by C–H scission", "doubts": ["Its top is the highest structure on the lowest way through all that DFT's search calculated, and may be no true saddle.", "Some of these results are doubtful; see the notes after them."], "sort": "scission of one of its C–H bonds", "lengths_at_its_top_Å": {"C–H, parting": 1.44}, "bader_charge_of_the_gas's_atoms_at_its_end_e": -0.59, "vibrations": "calculated", "log10_prefactor_per_second_at_250_C": 13.0, "notes_on_the_results": {"doubts": ["An approximate top stands in for its transition state, so its rate is rough.", "On its path the molecule comes near its periodic image, so the values include that contact."]}}, "log10_rate_of_the_fastest_reaction_per_site_per_second": {"r²SCAN+rVV10": [4.2, 4.1, 4.1], "rev-vdW-DF2": [4.2, 4.1, 4.1], "optB88-vdW": [4.2, 4.1, 4.1], "spread": [0.0, 0.0, 0.0]}, "other_reactions": [{"equation": "Ru(EtCp)₂ → Ru(EtCp)* + EtCp*", "no_result": "DFT followed it, but its top, its product or its rate was unsound, so its values are left out. As calculated it wasn't clearly faster than those that are given, though it might be."}], "notes_on_the_results": {"doubts": ["The bound molecule comes within 2.3 Å of its periodic image, so its energy includes that contact.", "The bound molecule has a bond far longer than in the gas (Ru–C, by 114%), so it's only loosely called whole. Its binding, and the barriers that count from it, are those of a molecule that has already opened or partly come apart."]}}, "SiOCH": {"cell": "1.45 nm², 109 atoms before the gas, 1×1 k-points and 540 eV", "whole_molecule": {"held_by": "no bond or hydrogen bond, going by distances", "shortest_distances_Å": {"its C to the face's H": 2.1}, "bader_charge_of_the_bound_molecule_e": 0.03, "binding_energy_eV": {"r²SCAN+rVV10": -0.84, "rev-vdW-DF2": -0.77, "optB88-vdW": -1.1, "HSE06-D3(BJ)": -0.97, "ωB97M-V": -0.9, "spread": "0.33 eV (39%)"}, "vibrations": "calculated", "desorption": {"log10_prefactor_per_second_at_250_C": 17.3, "log10_rate_constant_per_second": {"r²SCAN+rVV10": [8.6, 10.3, 11.4], "rev-vdW-DF2": [9.3, 10.9, 11.9], "optB88-vdW": [5.5, 7.8, 9.3], "HSE06-D3(BJ)": [7.0, 9.0, 10.3], "ωB97M-V": [7.8, 9.6, 10.8], "spread": [3.8, 3.1, 2.6]}}}, "fastest_reaction_by_r²SCAN+rVV10_at_250_C": {"equation": "O–H* + Ru(EtCp)₂ → O–Ru(EtCp)* + EtCpH", "doubts": ["Some of these results are doubtful; see the notes after them."], "sort": "exchange of its EtCp with the face's O–H", "lengths_at_its_top_Å": {"O–H, parting": 1.24, "H–C, forming": 1.35, "Ru–O, forming": 2.17}, "barrier_eV": {"r²SCAN+rVV10": 2.02, "rev-vdW-DF2": 1.98, "optB88-vdW": 1.91, "HSE06-D3(BJ)": 2.21, "ωB97M-V": 2.35, "spread": "0.44 eV (22%)"}, "reaction_energy_with_the_by_product_in_the_gas_eV": {"r²SCAN+rVV10": 1.98, "rev-vdW-DF2": 1.89, "optB88-vdW": 1.57, "HSE06-D3(BJ)": 1.96, "ωB97M-V": 2.02, "spread": "0.45 eV (23%)"}, "desorption_barrier_of_the_by_product_eV": {"r²SCAN+rVV10": 1.73, "rev-vdW-DF2": 1.62, "optB88-vdW": 1.71, "HSE06-D3(BJ)": 1.57, "ωB97M-V": 1.57, "spread": "0.16 eV (9%)"}, "vibrations": "calculated", "log10_prefactor_per_second_at_250_C": 12.2, "notes_on_the_results": {"doubts": ["A stretch of its way has no located saddle, and a higher one may lie there."]}}, "log10_rate_of_the_fastest_reaction_per_site_per_second": {"r²SCAN+rVV10": [-18.6, -14.5, -11.5], "rev-vdW-DF2": [-17.8, -13.6, -10.9], "optB88-vdW": [-13.9, -10.6, -8.3], "HSE06-D3(BJ)": [-18.7, -14.3, -11.4], "ωB97M-V": [-19.5, -15.1, -12.5], "spread": [5.6, 4.5, 4.2]}}}, "inhibitor_on_the_clean_surfaces": {"Ru(0001)": {"cell": "1.01 nm², 64 atoms before the gas, 3×3 k-points and 510 eV", "whole_molecule": {"held_by": "1 bond between its Cl and the face's Ru", "shortest_distances_Å": {"its Cl to the face's Ru": 2.54}, "bader_charge_of_the_bound_molecule_e": 0.01, "binding_energy_eV": {"r²SCAN+rVV10": -0.87, "rev-vdW-DF2": -0.68, "optB88-vdW": -0.76, "spread": "0.19 eV (22%)"}, "vibrations": "calculated", "desorption": {"log10_prefactor_per_second_at_250_C": 15.9, "log10_rate_constant_per_second": {"r²SCAN+rVV10": [6.5, 8.4, 9.5], "rev-vdW-DF2": [8.8, 10.2, 11.1], "optB88-vdW": [7.9, 9.4, 10.4], "spread": [2.3, 1.8, 1.6]}}}, "fastest_reaction_by_r²SCAN+rVV10_at_250_C": {"equation": "SiMe₃Cl → C₃H₈ClSi* + H*, by C–H scission", "doubts": ["Some of these results are doubtful; see the notes after them."], "sort": "scission of one of its C–H bonds", "lengths_at_its_top_Å": {"C–H, parting": 1.49}, "bader_charge_of_the_gas's_atoms_at_its_end_e": -0.64, "vibrations": "calculated", "log10_prefactor_per_second_at_250_C": 12.4, "notes_on_the_results": {"doubts": ["By r²SCAN+rVV10 at 250 °C its H could return within a second, so its rate holds only if that H is carried off.", "Its reaction energy is that of a lower form of the product, to which no way was calculated."]}}, "log10_rate_of_the_fastest_reaction_per_site_per_second": {"r²SCAN+rVV10": [5.3, 5.1, 4.7], "rev-vdW-DF2": [3.6, 3.2, 2.9], "optB88-vdW": [3.0, 2.7, 2.6], "spread": [2.3, 2.4, 2.1]}, "other_reactions": [{"equation": "SiMe₃Cl → SiMe₃* + Cl*", "doubts": ["Some of these results are doubtful; see the notes after them."], "notes_on_the_results": {"doubts": ["Its reaction energy is that of a lower form of the product, to which no way was calculated."]}}, {"equation": "SiMe₃Cl → SiC₂H₆* + CH₃* + Cl*", "doubts": ["Some of these results are doubtful; see the notes after them."], "notes_on_the_results": {"doubts": ["Bonds other than its own changed too, and the energies include that.", "Its reaction energy is that of a lower form of the product, to which no way was calculated."]}}]}, "SiOCH": {"cell": "1.45 nm², 109 atoms before the gas, 1×1 k-points and 540 eV", "whole_molecule": {"held_by": "1 hydrogen bond between its Cl and the face's H", "shortest_distances_Å": {"its Cl to the face's H": 2.21}, "bader_charge_of_the_bound_molecule_e": 0.04, "binding_energy_eV": {"r²SCAN+rVV10": -0.61, "rev-vdW-DF2": -0.58, "optB88-vdW": -0.79, "HSE06-D3(BJ)": -0.73, "ωB97M-V": -0.64, "spread": "0.21 eV (34%)"}, "vibrations": "calculated", "desorption": {"log10_prefactor_per_second_at_250_C": 16.3, "log10_rate_constant_per_second": {"r²SCAN+rVV10": [10.3, 11.5, 12.2], "rev-vdW-DF2": [10.7, 11.8, 12.5], "optB88-vdW": [8.2, 9.8, 10.8], "HSE06-D3(BJ)": [8.9, 10.3, 11.3], "ωB97M-V": [9.9, 11.2, 12.0], "spread": [2.5, 2.0, 1.7]}}}, "fastest_reaction_by_r²SCAN+rVV10_at_250_C": {"equation": "O–H* + SiMe₃Cl → O–SiMe₃* + HCl", "sort": "exchange of its Cl with the face's O–H", "lengths_at_its_top_Å": {"O–H, parting": 1.01, "Si–Cl, parting": 2.49, "H–Cl, forming": 1.87, "Si–O, forming": 2.03}, "barrier_eV": {"r²SCAN+rVV10": 1.38, "rev-vdW-DF2": 1.33, "optB88-vdW": 1.37, "HSE06-D3(BJ)": 1.43, "ωB97M-V": 1.41, "spread": "0.10 eV (7%)"}, "top_eV": {"r²SCAN+rVV10": 0.77, "rev-vdW-DF2": 0.75, "optB88-vdW": 0.58, "HSE06-D3(BJ)": 0.7, "ωB97M-V": 0.77, "spread": "0.19 eV (25%)"}, "reaction_energy_with_the_by_product_in_the_gas_eV": {"r²SCAN+rVV10": -0.28, "rev-vdW-DF2": -0.28, "optB88-vdW": -0.42, "HSE06-D3(BJ)": -0.36, "ωB97M-V": -0.34, "spread": "0.14 eV (50%)"}, "desorption_barrier_of_the_by_product_eV": {"r²SCAN+rVV10": 0.35, "rev-vdW-DF2": 0.32, "optB88-vdW": 0.41, "HSE06-D3(BJ)": 0.36, "ωB97M-V": 0.34, "spread": "0.09 eV (26%)"}, "vibrations": "calculated", "log10_prefactor_per_second_at_250_C": 11.7}, "log10_rate_of_the_fastest_reaction_per_site_per_second": {"r²SCAN+rVV10": [-9.3, -7.4, -6.1], "rev-vdW-DF2": [-9.1, -7.2, -6.0], "optB88-vdW": [-7.0, -5.6, -4.6], "HSE06-D3(BJ)": [-8.5, -6.8, -5.6], "ωB97M-V": [-9.2, -7.4, -6.1], "spread": [2.3, 1.8, 1.5]}}}, "inhibitor_layers": {"Ru(0001)": {"form": "a layer of SiC₃H₈Cl from SiMe₃Cl, held by C–Ru and Cl–Ru bonds (SiMe₃Cl → SiC₃H₈Cl* + ½ H₂)", "doubts": ["Some of these results are doubtful; see the notes after them."], "molecules_in_the_cell": 4, "molecules_per_nm2": 2.5, "height_Å": 5.0, "bonds_to_the_face": {"Si–Ru": {"for_each_molecule": 0.5, "mean_Å": 2.34}, "C–Ru": {"for_each_molecule": 3.0, "mean_Å": 2.23}, "Cl–Ru": {"for_each_molecule": 1.0, "mean_Å": 2.55}}, "share_of_the_face_hidden_from_above": 0.87, "widest_opening_from_above_Å": 1.7, "widest_opening_with_one_missing_Å": 4.5, "energy_of_adding_the_first_eV": {"r²SCAN+rVV10": -0.9, "rev-vdW-DF2": -0.7, "optB88-vdW": -0.63, "spread": "0.27 eV (30%)"}, "loss_by_heat": {"doubts": ["Only the scission of one of each molecule's Si–C bonds was searched. Its other bonds may part far sooner.", "Some of these results are doubtful; see the notes after them."], "vibrations": "calculated and estimated", "log10_rate_of_crossing_its_top_per_molecule_per_second": {"r²SCAN+rVV10": [12.0, 12.1, 12.1], "rev-vdW-DF2": [12.2, 12.2, 12.2], "optB88-vdW": [11.7, 11.8, 11.9], "spread": [0.5, 0.4, 0.3]}, "notes_on_the_results": {"doubts": ["By r²SCAN+rVV10 at 250 °C its product mostly falls back, so its rate of crossing is an upper limit on its decomposing by this path.", "In C₃H₈ClSi* → CH₂* + C₂H₆ClSi* nothing was followed to the gas. Its products lie where the path ended, which may be far above their lowest places. So the molecule may decompose nearly as fast as it crosses that top.", "Of the layer's molecules, 2 broke further as it was packed. Only the others were tried, and the best held of those where the better-held half has none."]}}, "notes_on_the_results": {"doubts": ["In the layer with a hole other bonds changed as DFT relaxed it (1 Si–C parted and 1 Si–Cl parted), which its energy includes."]}}, "SiOCH": {"form": "a layer of SiC₃H₉ from SiMe₃Cl, held by Si–O bonds, in place of some of the face's H (SiMe₃Cl + H* → SiC₃H₉* + HCl)", "doubts": ["Some of these results are doubtful; see the notes after them."], "molecules_in_the_cell": 1, "molecules_per_nm2": 0.7, "height_Å": 3.5, "bonds_to_the_face": {"Si–O": {"for_each_molecule": 1.0, "mean_Å": 1.66}}, "share_of_the_face_hidden_from_above": 0.22, "widest_opening_from_above_Å": 10.0, "face's_protons_left_in_the_cell": {"O–H": 1}, "energy_of_adding_the_first_eV": {"r²SCAN+rVV10": -0.29, "rev-vdW-DF2": -0.29, "optB88-vdW": -0.44, "HSE06-D3(BJ)": -0.38, "ωB97M-V": -0.35, "spread": "0.15 eV (52%)"}, "notes_on_the_results": {"doubts": ["By r²SCAN+rVV10 this form wouldn't be taken up in 100 s at 100 Pa and then stay for a second, between 100 and 300 °C, so the layer may not form.", "The layer that we call full hides 22% of the face, not counting the face's own groups, and has an opening 10.0 Å wide. Molecules in another form might fill that."]}}}, "precursor_on_a_full_layer": {"SiOCH": "It wasn't calculated, since this layer isn't shown to stay at any of these temperatures, by any of the methods."}, "precursor_on_a_layer_with_one_molecule_missing": {"Ru(0001)": {"note": "These take the layer as given, though r²SCAN+rVV10 doesn't show it to stay at 150 or 250 or 350 °C.", "doubts": ["Some of these results are doubtful; see the notes after them."], "not_searched": ["No further reaction was searched, since in the learned potential the precursor reacts freely with the face itself."], "whole_molecule": {"held_by": "bonding of its Ru to the face's Ru and bonding of its C to the face's Ru", "shortest_distances_Å": {"its C to the face's Ru": 2.4, "its Ru to the face's Ru": 2.58}, "height_of_its_Ru_above_the_undisturbed_layer's_highest_heavy_atom_Å": -2.3, "bader_charge_of_the_bound_molecule_e": -0.09, "binding_energy_eV": {"r²SCAN+rVV10": -0.49, "rev-vdW-DF2": -0.29, "optB88-vdW": -0.65, "spread": "0.36 eV (73%)"}, "vibrations": "estimated", "desorption": {"log10_rate_constant_per_second": {"r²SCAN+rVV10": [12.2, "at once", "at once"], "rev-vdW-DF2": ["at once", "at once", "at once"], "optB88-vdW": [10.2, 11.7, 12.7]}}}, "fastest_reaction_by_r²SCAN+rVV10_at_250_C": {"equation": "Ru(EtCp)₂ → C₁₄H₁₇Ru* + H*, by C–H scission", "doubts": ["Some of these results are doubtful; see the notes after them."], "sort": "scission of one of its C–H bonds", "lengths_at_its_top_Å": {"C–H, parting": 1.45}, "vibrations": "estimated", "log10_prefactor_per_second_at_250_C": 12.3, "notes_on_the_results": {"doubts": ["By r²SCAN+rVV10 at 250 °C its H could return within a second, so its rate holds only if that H is carried off.", "The search moved inhibitors by up to 1.8 Å across the face, and the energies include that. No barrier to those moves was calculated, so the layer may block more than this shows.", "Other bonds changed too, or an inhibitor was pushed up, and the energies include that."]}}, "log10_rate_of_the_fastest_reaction_per_site_per_second": {"r²SCAN+rVV10": [2.0, 1.3, 0.8], "rev-vdW-DF2": [-0.5, -0.8, -0.9], "optB88-vdW": [2.6, 1.8, 1.2], "spread": [3.1, 2.6, 2.1]}, "notes_on_the_results": {"doubts": ["The search moved inhibitors by up to 1.8 Å across the face, and the energies include that. No barrier to those moves was calculated, so the layer may block more than this shows.", "Other bonds changed too, or an inhibitor was pushed up, and the energies include that.", "The precursor binds less strongly here than on the full layer. That layer's pose was tried here too, less the missing molecule, and did worse than there."]}}, "SiOCH": "It wasn't calculated, since this layer isn't shown to stay at any of these temperatures, by any of the methods."}, "comparison": {"about": "These are calculated steps on ideal slabs, and no forecast of whether or where a film grows, even where the methods agree. A rule that we built on such steps called 22 of 50 published cases of selective deposition rightly (44%), where always saying “no selectivity” gets 25. What follows comes from the same states as the rates above. The precursor's uptake is how often an empty site gains it for at least a second. Where the bound molecule stays that long, every collision is assumed to count, less any that a calculated saddle before that state turns back. Otherwise it's the collisions times the chance of its likeliest reaction that leaves its central atom there. It has a range where a product can fall back or carry that atom off, or where the whole molecule, if it ignored its neighbours, would fill most sites but leaves within a second, as the further step that uses that state up takes a second or no time. Where r²SCAN+rVV10 has a by-product leave within that second, its calculated exit is the further step, and gives no range. By our own criterion the inhibitor stays where a lone molecule takes the layer's form within 100 s at 100 Pa, and then can't return to the gas within a second. A form that loses an H to a metal, or an acidic one to a bare metallic nitride's N or a metal's adsorbed O (whose hop to the metal is assumed), stays instead unless it's over 0.2 eV uphill in free energy, with that H adsorbed or gone as H₂ at 0.1 Pa, and always where we lack the H's energy. The layer is then taken to be complete, unless heat removes one of its molecules, or takes one over the top of a scission on a metal (other than a β hydrogen's), within a second, which may only thin it, and the precursor then has no rate. Nor has it where a form that wouldn't last crosses such a top, or loses one of two fragments other than H, sooner than it returns to the gas. Otherwise, where no form stays the surface is taken to be clean, though a few molecules may still break there, and where only another form does, whose layer wasn't calculated, the precursor has no rate. A layer is full by our own cut-off on what a further molecule gains, and a missing molecule's site is as it was before the inhibitor came. Further bonds, cross-links and reactions of a molecule's leftover ligands are left out, and only a few sorts of loss were searched. A form that has given off a by-product is assumed not to return, though on a hydroxylated oxide it might, by taking a neighbouring OH's proton.", "the_inhibitor's_fate": {"Ru(0001)": {"note": "These leave out a possible way of decomposing, which wasn't searched.", "r²SCAN+rVV10": ["thins or decomposes", "thins or decomposes", "thins or decomposes"], "rev-vdW-DF2": ["thins or decomposes", "thins or decomposes", "thins or decomposes"], "optB88-vdW": ["thins or decomposes", "thins or decomposes", "thins or decomposes"]}, "SiOCH": {"r²SCAN+rVV10": ["reacts too slowly to stay", "reacts too slowly to stay", "reacts too slowly to stay"], "rev-vdW-DF2": ["reacts too slowly to stay", "reacts too slowly to stay", "reacts too slowly to stay"], "optB88-vdW": ["reacts too slowly to stay", "reacts too slowly to stay", "reacts too slowly to stay"], "HSE06-D3(BJ)": ["reacts too slowly to stay", "reacts too slowly to stay", "reacts too slowly to stay"], "ωB97M-V": ["reacts too slowly to stay", "reacts too slowly to stay", "reacts too slowly to stay"]}}, "log10_of_the_precursor's_uptake_on_Ru(0001)_over_that_on_SiOCH": {"without the inhibitor": {"r²SCAN+rVV10": ["18.8 to 22.8", 18.6, 15.6], "rev-vdW-DF2": ["19.1 to 22.0", 17.8, 15.0], "optB88-vdW": ["14.4 to 18.1", 14.7, 12.4], "spread": [4.7, 3.9, 3.2]}}, "at_250_C": {"the inhibitor": "By r²SCAN+rVV10, on Ru(0001) the inhibitor thins or decomposes, and on SiOCH it reacts too slowly to stay. On Ru(0001) the layer's form lasts only if the H that it loses is carried off. On Ru(0001) heat breaks up a better-held molecule of the layer in very roughly 10^-12 s (C₃H₈ClSi* → CH₂* + C₂H₆ClSi*, -0.3 eV), though its fragments may rejoin. What that leaves can differ from the calculated gap. On Ru(0001) 2 of the layer's 4 molecules broke further as it was packed.", "without the inhibitor": "By r²SCAN+rVV10, on Ru(0001) the precursor binds by 3.2 eV and stays, and is assumed to be taken up at every collision, which is an upper limit, as any barrier on its way in is left out. On Ru(0001) its bound state already has a bond far longer than in the gas, and so is partly reacted. On SiOCH the precursor is taken up by reacting (O–H* + Ru(EtCp)₂ → O–Ru(EtCp)* + EtCpH), at under 10^-10 s⁻¹. On SiOCH part of that reaction's way has no calculated top, so the rate may be too high. Its calculated uptake is at least tenfold faster on Ru(0001) by all 3 methods."}}, "run_times": {"about": "Measured hours of all the calculations that this pair draws on, most of which other records share. A card is a GPU.", "programs": ["dft", "dft", "PET-MAD-S 1.6.0", "simple-dftd3 1.7"], "r²SCAN+rVV10": {"core_hours": 2330.49, "card_hours": 0.3}, "rev-vdW-DF2": {"core_hours": 219.56}, "optB88-vdW": {"core_hours": 302.4}, "HSE06-D3(BJ)": {"core_hours": 0.27, "card_hours": 0.07}, "ωB97M-V": {"core_hours": 1.01, "card_hours": 0.15}, "searches, and other runs": {"core_hours": 560.27, "card_hours": 0.18}}}